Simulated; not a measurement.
{"formula": "C9H7Mo2N7O6", "space_group": "P-1", "property": "relaxed structure and formation energy", "method": {"name": "r²SCAN+rVV10", "program": "dft", "known_error": "On molecular and organic crystals with hydrogen in our tests, none with a Hubbard U, it put 14 formation energies 0.1 eV per atom below their measured enthalpies, and made volumes 5% too small, on average. Its competing phases and elements may have used any of our builds. Put on one zero, their energies agreed within 0.13 meV per atom in nine of ten, but about one magnetic run in fifty ended in another state."}, "notes": ["A learned potential took the relaxation's first steps, and DFT finished it. No distortion of lower symmetry was looked for, except any that an order of spins or orbitals brings, so the crystal may be unstable against one.", "The hull is built from a list of measured and predicted phases of these elements, in the same method. Most of those were relaxed by a learned potential and then loosely by DFT, which in a few left the potential's cell as it was.", "In our tests the cohesive energies of 22 transition metals missed by 0.4 eV per atom on average, and a compound carries its elements' errors in proportion.", "The formation energy leaves out zero-point energy, which matters with so much hydrogen, and in our tests those of compounds rich in N–H bonds lay 0.06 to 0.19 eV per atom below their measured enthalpies.", "An organic compound can lie far above the hull and still keep, since its bonds change only over high barriers.", "The groups are judged by their atoms' distances, and leave out bonds to metals.", "A label such as Mo1 counts that element's sites, in the structure's order.", "The formation energy is relative to bcc Mo, graphite, O₂ molecules, N₂ molecules and H₂ molecules.", "Our list of phases has no other structure of this formula, so none was compared.", "The gap in r²SCAN+rVV10 is typically 20 to 30% too narrow, by our tests."], "values": {"formation_energy_eV_per_atom": -0.461, "energy_above_hull_meV_per_atom": 240, "cohesive_energy_eV_per_atom": 5.25, "band_gap_eV": 2.3, "gap_is_direct": true, "least_direct_gap_eV": 2.3, "density_g_per_cm3": 2.46, "volume_Å3_per_atom": 10.92, "magnetic_order": "none", "covalent_groups_of_non_metals_per_formula_unit": {"C9H7N7": 1}, "dimensions_of_bonding": 1, "is_polar": false, "nearest_neighbours_Å": {"N–H": 1.03, "C–H": 1.08, "C–N": 1.3, "N–N": 1.31, "C–C": 1.38, "Mo–O": 1.69}, "neighbours": {"Mo1 and Mo2": "5 O (2 at 1.69 to 1.70, 2 at 1.95 to 1.96 and 1 at 2.29 to 2.31 Å, the nearest two 105 to 106° apart) and 1 N at 2.39 to 2.41 Å [MoO₅N octahedron, uneven bonds, angles 71 to 106°]", "C1 and C4": "1 H at 1.08 Å and 2 N at 1.30 to 1.36 Å (N–C–N 109 to 110°)", "C2, C3, C6 and C9": "1 H at 1.08 Å and 2 C at 1.38 to 1.40 Å (C–C–C 119 to 121°)", "C5": "2 C at 1.39 Å and 1 N at 1.43 Å", "C7": "3 C (2 at 1.40 and 1 at 1.45 Å)", "C8": "2 N at 1.33 and 1.36 Å and 1 C at 1.45 Å", "O1 and O2": "3 Mo (2 at 1.95 to 1.96 and 1 at 2.29 to 2.31 Å, the nearest two 137 to 138° apart)", "O3, O4, O5 and O6": "1 Mo at 1.69 to 1.70 Å", "N1 and N2": "1 C at 1.30 to 1.31 Å, 1 N at 1.36 Å (C–N–N 108°) and 1 Mo at 2.39 to 2.41 Å", "N3": "3 C (2 at 1.36 and 1 at 1.43 Å)", "N4": "2 N at 1.31 and 1.32 Å (106° apart)", "N5 and N7": "1 N at 1.31 to 1.32 Å and 1 C at 1.33 to 1.36 Å (N–N–C 102 to 106°)", "N6": "1 H at 1.03 Å and 2 N at 1.32 Å (N–N–N 115°)", "H1, H2, H3, H4, H5 and H7": "1 C at 1.08 Å", "H6": "1 N at 1.03 Å, facing 1 O at 1.75 Å (N–H···O 158°)"}, "shortest_distances_of_other_pairs_Å": {"Mo–Mo": 3.42}, "lowest_mixture_of_other_formulas": [{"formula": "NH4CH2O2N", "space_group": "Ibam", "share_of_atoms": 0.355, "formation_energy_eV_per_atom": -0.731, "structure_is_from": "the Materials Project"}, {"formula": "C", "share_of_atoms": 0.242}, {"formula": "MoO2", "space_group": "P2_1/c", "share_of_atoms": 0.194, "formation_energy_eV_per_atom": -2.156, "structure_is_from": "the Materials Project"}, {"formula": "N2", "space_group": "P4_2/mnm", "share_of_atoms": 0.129, "formation_energy_eV_per_atom": -0.047, "structure_is_from": "the Materials Project"}, {"formula": "C3H6N6", "space_group": "P2_1/c", "share_of_atoms": 0.081, "formation_energy_eV_per_atom": -0.23}], "energy_above_that_mixture_meV_per_atom": 240}, "structure": {"cell": {"a": 7.145, "b": 7.221, "c": 13.326, "alpha": 87.33, "beta": 80.65, "gamma": 87.33}, "sites": [["Mo", "2i", 0.1836, 0.1204, 0.4323], ["Mo", "2i", 0.2036, 0.6178, 0.462], ["C", "2i", 0.0335, 0.3173, 0.746], ["C", "2i", 0.1669, 0.265, 0.9502], ["C", "2i", 0.2551, 0.281, 0.0346], ["C", "2i", 0.2658, 0.1348, 0.6804], ["C", "2i", 0.2768, 0.2245, 0.8571], ["C", "2i", 0.4418, 0.7937, 0.0667], ["C", "2i", 0.4523, 0.257, 0.0262], ["C", "2i", 0.449, 0.7141, 0.889], ["C", "2i", 0.4719, 0.1899, 0.8489], ["O", "2i", 0.0976, 0.381, 0.4427], ["O", "2i", 0.1295, 0.8732, 0.495], ["O", "2i", 0.1508, 0.0789, 0.3124], ["O", "2i", 0.3119, 0.557, 0.5642], ["O", "2i", 0.3813, 0.6423, 0.3624], ["O", "2i", 0.4222, 0.1304, 0.4254], ["N", "2i", 0.0133, 0.2901, 0.6521], ["N", "2i", 0.16, 0.1761, 0.6109], ["N", "2i", 0.192, 0.2212, 0.7675], ["N", "2i", 0.2195, 0.6934, 0.8061], ["N", "2i", 0.2579, 0.7375, 0.8946], ["N", "2i", 0.3838, 0.6458, 0.7512], ["N", "2i", 0.4688, 0.3444, 0.2017], ["H", "2i", 0.0137, 0.2823, 0.9591], ["H", "2i", 0.0571, 0.5935, 0.2026], ["H", "2i", 0.1697, 0.3091, 0.1077], ["H", "2i", 0.2901, 0.8199, 0.0723], ["H", "2i", 0.391, 0.0441, 0.67], ["H", "2i", 0.3916, 0.6047, 0.6775], ["H", "2i", 0.4423, 0.843, 0.2231]], "relaxed_in": "r²SCAN+rVV10", "before_relaxation": {"source": "a measured one from the Crystallography Open Database", "space_group": "P-1", "cell": {"a": 7.209, "b": 7.298, "c": 13.551, "alpha": 89.51, "beta": 81.09, "gamma": 87.36}, "sites": [["Mo", "2i", 0.1774, 0.1164, 0.4344], ["Mo", "2i", 0.1981, 0.6155, 0.4647], ["C", "2i", 0.0359, 0.3285, 0.7432], ["C", "2i", 0.1645, 0.2576, 0.9466], ["C", "2i", 0.2517, 0.2695, 0.0305], ["C", "2i", 0.264, 0.1437, 0.6775], ["C", "2i", 0.2756, 0.2313, 0.8542], ["C", "2i", 0.4452, 0.7795, 0.0704], ["C", "2i", 0.4462, 0.2545, 0.0223], ["C", "2i", 0.4545, 0.7209, 0.8909], ["C", "2i", 0.4689, 0.2091, 0.8454], ["O", "2i", 0.096, 0.3763, 0.4454], ["O", "2i", 0.127, 0.8731, 0.495], ["O", "2i", 0.1424, 0.0707, 0.3168], ["O", "2i", 0.3092, 0.5672, 0.5648], ["O", "2i", 0.3734, 0.6301, 0.3666], ["O", "2i", 0.415, 0.1238, 0.4256], ["N", "2i", 0.0144, 0.3002, 0.6504], ["N", "2i", 0.1621, 0.1831, 0.6083], ["N", "2i", 0.1905, 0.2291, 0.7645], ["N", "2i", 0.2268, 0.7, 0.8078], ["N", "2i", 0.2655, 0.7378, 0.8979], ["N", "2i", 0.3909, 0.6624, 0.7521], ["N", "2i", 0.4623, 0.328, 0.1996], ["H", "2i", 0.0314, 0.2673, 0.9522], ["H", "2i", 0.0438, 0.5936, 0.2111], ["H", "2i", 0.1775, 0.2882, 0.0943], ["H", "2i", 0.3125, 0.7948, 0.0759], ["H", "2i", 0.3746, 0.0659, 0.6684], ["H", "2i", 0.4023, 0.6334, 0.6884], ["H", "2i", 0.4575, 0.8138, 0.2181]]}}, "measured": ["Measured at 173 K: a = 7.209 Å, b = 7.298 Å, c = 13.551 Å, α = 89.51°, β = 81.09° and γ = 87.36° (Lysenko et al., Inorganic chemistry, 2015; COD 4346224). The relaxed volume is 3.8% smaller. In the measured cell, the relaxed fractional coordinates put every atom but H within 0.15 Å of its measured place, and every H within 0.28 Å. A measured place of H is often rough, above all where it was found with X-rays, which hardly see H and put it too near the atom that it is bonded to."], "notes_on_the_results": {"notes": ["Through its 5 O and 1 N, each Mo shares edges with 2 Mo, and corners with 2 Mo (Mo–O–Mo 137 to 138°). That count leaves out C.", "The strongest bonds, judged by their lengths, form chains, and the shortest contact between those is O–H at 1.75 Å. Between atoms other than H it is O–N at 2.73 Å.", "No moments survive from a start with parallel spins.", "The band gap is direct, at Γ."]}, "run_times": {"relaxation_and_ground_state": ["The learned potential PET-MAD, first guess at the structure, which DFT may not use (62 atoms): 60 s on 4 vCPUs (AMD EPYC).", "r²SCAN+rVV10 single point (62 atoms, 18 k-points, spin-polarised): 23 s on 16 vCPUs (AMD EPYC).", "r²SCAN+rVV10 relaxation, 2 runs (62 atoms): 34 s (72 k-points, 2 steps) and 53 s (18 k-points, 14 steps) on 16 vCPUs (AMD EPYC).", "r²SCAN+rVV10 single point with band energies, 2 runs (62 atoms, 16 k-points): 20 s (bands at 32 k-points) and 32 s (bands at 94 k-points) on 16 vCPUs (AMD EPYC).", "Together these used 47 vCPU-minutes."]}}